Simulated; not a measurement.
{"formula": "FeO", "space_group": "P2_1/m", "property": "relaxed structure and ground state", "method": {"name": "PBE", "program": "VASP 6.6.1", "in_general": "The crystal is relaxed with density functional theory in VASP, a plane-wave PAW code, using PBE, a GGA functional, with spin. DFT starts from a learned potential's guess (PET-MAD or PET-OMat) where that lies near the starting structure, and from the starting structure too where the guess goes far. A few collinear magnetic orders are tried wherever a moment survives, and the relaxation keeps the starting symmetry unless such an order lowers it. All this is at 0 K, for perfectly ordered crystals, without zero-point energy, spin–orbit coupling, a Hubbard U or long-range dispersion forces. VASP gives the energies, forces and stresses, and our own optimiser moves the atoms and the cell, with the stress corrected for the finite cutoff.", "caveats": ["The ground state's runs didn't search the filling of the open d or f shell, so a state of lower energy, perhaps with a gap, may have been missed.", "Real wüstite lacks some of its Fe. This is ideal FeO, starting from the slightly rhombohedral cell that was measured at 10 K."]}, "caution": "Some of these results are doubtful; see the notes after them.", "structure": {"cell": {"a": 3.032, "b": 2.949, "c": 4.393, "beta": 95.96}, "sites": [["Fe", "2e", 0.2018, 0.25, 0.2145], ["O", "2e", 0.2828, 0.25, 0.7254]], "relaxed_in": "PBE", "starting_structure": "a measured one from the Crystallography Open Database", "before_relaxation": {"space_group": "R-3m", "cell": {"a": 3.037, "c": 7.553}, "sites": [["Fe", "3a", 0, 0, 0], ["O", "3b", 0, 0, 0.5]]}}, "values": {"volume_Å3_per_atom": 9.77, "density_g_per_cm3": 6.11, "formation_energy_eV_per_atom": -0.871, "band_gap_eV": 0.0, "magnetic_order": "antiferromagnetic", "net_spin_moment_μB_per_formula_unit": 0.0, "largest_atomic_spin_moment_μB": 3.32}, "measured": ["Measured at 10 K, in space group R-3m: a = 3.037 Å and c = 7.553 Å (Fjellvåg et al., American Mineralogist 87, 347, 2002; COD 9002669). The relaxed volume is 2.9% smaller. The relaxed crystal is less symmetric than the measured one: its cell's shape differs by strains of up to 5.7%, and its atoms are displaced by up to 0.20 Å. The measured crystal has half as many atoms in its primitive cell."], "notes_on_the_results": {"notes": ["Relaxed FeO: space group P2_1/m, 4 atoms in the primitive cell, 9.77 Å³ per atom, 6.11 g/cm³", "The crystal began in space group R-3m with 2 atoms in the primitive cell, and lost some of that symmetry.", "Neighbours: Fe has 6 O at 2.12 to 2.23 Å and 2 Fe at 2.60 Å [FeO₆ octahedron, angles 83 to 106°]. O has 6 Fe at 2.12 to 2.23 Å.", "Formation energy: −0.871 eV per atom, from ferromagnetic bcc Fe (space group Im-3m) and O₂ molecules.", "Magnetism: undecided, since the states that were compared may fill their orbitals differently. The results here are for the one that ends lowest, which is antiferromagnetic, with no net moment. Spins are parallel out to 3.12 Å, and opposed in all of the Fe–Fe pairs at 3.26 Å and in all at 3.29 Å. The spins form (001) layers 1.9 to 2.5 Å apart, two up and two down. The pairs that O bridges at over 140° are Fe–O–Fe at 4.23 Å (166°), all parallel; and Fe–O–Fe at 4.39 Å (167°), all opposed. The moments within atomic spheres, whose radii are about 0.4 of each atom's shortest bond and so grow with it, are Fe ±3.32, O ±0.22 μB.", "This is the lowest state found from 13 collinear starts. On one structure from earlier in the search, far from the final one, rougher runs with fewer k-points give the states these energies in meV per Fe, by the share of Fe–Fe pairs that are opposed: none at 2.94 Å, all at 3.12 Å and all at 4.28 Å, −53; none at 2.94 Å, half at 3.12 Å and half at 4.28 Å, −42; parallel, 0; this order (1/3 at 2.94 Å, 1/3 at 3.12 Å and 1/3 at 4.28 Å), +21. With each relaxed and with the full k-points, this state lies 50 meV per Fe below parallel spins. The order that is lowest in the list ends 33 meV per Fe above this one. The list leaves out further states, from +44 up.", "This order ends lower than in the list, after a relaxation that strains the crystal by up to 3.2% and shifts atoms by up to 0.20 Å.", "This order drops a symmetry axis through the Fe ions, whose partly filled d level can then take a filling of its orbitals that parallel spins may have missed. So its difference from parallel spins may not be a coupling of the spins and isn't counted as one, and the order is in doubt.", "Parallel spins gain 25 meV per Fe by a distortion that changes the crystal's symmetry, to which an opposed order led, and the comparison allows for that.", "Band gap (PBE): none, so it is a metal. The density of states at the Fermi level, averaged over about 0.1 eV, is 0.54 per eV per atom."], "on_the_method": {"caveats": ["This order drops a symmetry axis through the Fe ions, whose partly filled d level can then take a filling of its orbitals that parallel spins may have missed. So its difference from parallel spins may not be a coupling of the spins and isn't counted as one, and the order is in doubt."]}}, "run_times": {"this_calculation": ["VASP, PBE single point, 21 runs: from 9 s (2 atoms, 6×6×6 k-mesh, spin-polarised, light settings) to 16 min (8 atoms, 2,000 k-points, spin-polarised) on 16 vCPUs, summing to 26 min.", "The learned potential PET-OMat, finite-difference Hessian to precondition DFT's relaxation, 14 runs: from 8 s to 20 s (both of those: 8 atoms) on 4 vCPUs (AMD EPYC), summing to 2.9 min.", "VASP, PBE relaxation, 14 runs (spin-polarised): from 52 s (2 atoms, 13×13×13 k-mesh, 3 steps) to 2.1 h (8 atoms, 2,000 k-points, 12 steps) on 16 vCPUs, summing to 4.0 h.", "VASP, PBE single point with band energies (8 atoms, 2,000 k-points, bands at 416 k-points, spin-polarised): 25 min on 16 vCPUs (AMD EPYC).", "Together these used 77 vCPU-hours."]}}